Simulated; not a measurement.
{"formula": "AgSiBO4", "space_group": "I-4", "property": "electronic permittivity and Born charges", "method": {"name": "HSE06 perturbation theory, with the ions held, on the structure from r²SCAN", "program": "dft", "known_error": "In our tests of HSE06 on 19 crystals without moments, the electronic permittivity was typically 2% from the measured one, and at worst 35% too low."}, "notes": ["The indices and the reflectance, at normal incidence, hold well below the gap and above the vibrations, and the polarisability is by Clausius and Mossotti's relation. A single permittivity is a mean over directions, and the single index and the reflectance follow from the mean electronic permittivity. The principal indices are listed lowest first, and the birefringence is their spread.", "Tensors have x along a and y in the plane of a and b, and a Born tensor is that of the atom at its site's listed position, with a row for each direction of the field.", "The structure's stability wasn't tested in HSE06.", "The remaining notes are on the crystal's structure and ground state.", "r²SCAN puts Cu's and Ag's filled d levels too high, so such a compound's gap is typically 0.8 to 1.5 eV too narrow, and can close."], "structure": {"cell": {"a": 4.757, "c": 6.935}, "sites": [["Ag", "2a", 0, 0, 0], ["Si", "2b", 0, 0, 0.5], ["B", "2c", 0, 0.5, 0.25], ["O", "8g", 0.1022, 0.2649, 0.3692]], "relaxed_in": "r²SCAN", "starting_structure": "a calculated one from the Alexandria database"}, "values": {"electronic_permittivity": 2.91, "refractive_index": 1.71, "principal_refractive_indices": [1.696, 1.712, 1.712], "birefringence": 0.016, "reflectance_below_the_gap": 0.068, "electronic_polarisability_Å3_per_formula_unit": 7.29, "electronic_permittivity_tensor": [[2.93, 0, 0], [0, 2.93, 0], [0, 0, 2.88]], "born_charges_e": [{"site": "Ag", "mean": 1.34, "tensor": [[1.39, 0.03, 0], [-0.03, 1.39, 0], [0, 0, 1.23]]}, {"site": "Si", "mean": 3.44, "tensor": [[3.54, -0.12, 0], [0.12, 3.54, 0], [0, 0, 3.24]]}, {"site": "B", "mean": 2.74, "tensor": [[2.7, 0.11, 0], [-0.11, 2.7, 0], [0, 0, 2.82]]}, {"site": "O", "mean": -1.88, "tensor": [[-1.47, -0.14, -0.19], [-0.13, -2.35, 0.74], [-0.13, 0.72, -1.82]]}]}, "ground_state": {"method": "r²SCAN", "program": "dft", "energy_above_hull_meV_per_atom": 40, "magnetic_order": "none"}, "run_times": {"this_property": ["HSE06 single point (7 atoms, 3×3×3 k-mesh): 7 s on 16 vCPUs (Intel Xeon).", "HSE06 DFPT permittivity and Born charges with their ground state (7 atoms, 3×3×3 k-mesh, further k-points of its own for the field's response): 19 s on 16 vCPUs (Intel Xeon).", "Together these used 6.9 vCPU-minutes."]}}